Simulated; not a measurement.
{"formula": "Sr3Sn2O7", "space_group": "Cmcm", "property": "barrier to an ion's migration", "of": {"ion": "Sr", "charge": 2, "mechanism": "interstitial", "path": "the easiest"}, "method": {"name": "HSE06 in a supercell, on paths from nudged elastic bands in the learned potential PET-MAD", "program": "The DFT code, with UPET 0.3.1 and ASE 3.30 for the paths", "known_error": "In our tests on 21 barriers of charged defects in insulators, nearly all of them vacancies, HSE06 missed the measured one by 0.16 eV on average and was too low in 17, where r²SCAN missed by 0.13 eV."}, "notes": ["The barrier is the least energy, above the lowest form of one isolated interstitial, at which the hops that were found join into an endless path. The energy to make the interstitial, its binding to other defects, and zero-point motion are left out.", "The potential's own figures and the hops' lengths come from structures that the learned potential PET-MAD relaxed and DFT didn't. The potential was trained on r²SCAN, and has no notion of charge.", "HSE06 samples the supercell's whole zone with one special k-point.", "Within one search, any second potential only recalculates the energies, with no atom moved, and its figures aren't given here.", "The search follows a limited number of forms and hops, and can miss a lower path.", "Fixed settings of the search for hops, unless a run says otherwise: BFGS relaxes the defect's forms to 0.015 eV/Å or for 150 steps, whichever comes first. Each hop is first relaxed halfway along, in up to 5 of the roomiest ways past the atoms in between. Only hops that may bear on a barrier, and a few more, get a band, by one of those ways. Another way gets one only if its middle lies below that band's top, so a lower way can be missed. A band starts with 5 to 9 images between its ends, and has springs of 1 eV/Å² and the improved tangent. FIRE moves it to 0.3 eV/Å or for 25 steps, and then, with its top image climbing and looser limits for the others, to 0.04 eV/Å or for 80 steps. A band that passes a resting place is split there. A top image that hasn't settled is then moved on its own, by BFGS. A hop is given up if its ends relax to other places, if over 0.12 eV/Å is left on its top image, or if an atom jumps over 2.2 Å between images. In a larger cell BFGS relaxes each form and saddle to 0.01 eV/Å or for 110 steps, with a saddle kept from moving along its band. Any band still running 120 minutes into the search is stopped, and so is any relaxation at 180 minutes.", "Fixed settings of DFT's correction of a hop: it takes up to 10 quasi-Newton steps, which start from the potential's force constants and move no atom over 0.2 Å. They end once the next is predicted to change the energy by under 0.02 eV, or 0.06 after the last that is allowed, and that change is added. A saddle whose first forces reach 0.15 eV/Å (rms) is also tested by a step off it, if any step is left. HSE06 takes its own such steps after the semilocal functional's, from that one's geometry and force constants wherever it has settled the cell.", "The values leave out spin–orbit coupling.", "The remaining notes are on the crystal's structure and ground state.", "The gap in r²SCAN is typically 20 to 30% too narrow, by our tests."], "caution": "Some of these results are doubtful; see the notes after them.", "structure": {"cell": {"a": 20.539, "b": 5.798, "c": 5.722}, "sites": [["Sr", "4c", 0, 0.2468, 0.25], ["Sr", "8g", 0.1868, 0.2387, 0.25], ["Sn", "8g", 0.0985, 0.7489, 0.25], ["O", "4c", 0, 0.6836, 0.25], ["O", "8e", 0.0843, 0, 0], ["O", "8e", 0.3898, 0, 0], ["O", "8g", 0.197, 0.8036, 0.25]], "relaxed_in": "r²SCAN", "starting_structure": "a calculated one from the Materials Project"}, "values": {"barrier_eV": 1.1, "path_crosses_the_crystal": "in the bc plane", "hops_calculated_in_DFT": [{"between": "two like interstitial sites", "atoms_move_by_Å": [2.42, 2.38], "saddle_above_the_lowest_form_eV": 1.1}], "neighbours_of_the_ion_that_moves_farthest": {"at_the_limiting_saddle": "6 O at 2.34 to 2.64 Å and 2 Sn at 3.08 Å", "nearest_other_atom_there": "Sr at 2.65 Å", "nearest_O_there_had_they_not_moved": "1.94 to 3.38 Å", "nearest_O_when_it_is_on_its_lattice_site": "4 at 2.42 to 2.61 Å"}, "by_the_learned_potential_alone": {"barrier_without_size_correction_eV": null, "energies_along_the_limiting_hop_without_size_correction_eV": [0.0, 0.25, 0.48, 1.11, 0.72, 0.26, 0.01], "limiting_hop_bows_by_Å": 0.3}}, "ground_state": {"method": "r²SCAN", "program": "dft", "energy_above_hull_meV_per_atom": 1, "magnetic_order": "none"}, "notes_on_the_results": {"notes": ["The supercell has 96 atoms and repeats every 8.1 Å, with the crystal's lattice held. The interstitial is made by adding Sr²⁺, against a uniform background charge, so no polaron goes with it. The lattice is r²SCAN's, and HSE06's own could give another barrier. The potential has no notion of charge, so its own energies may be those of another charge.", "In PET-MAD the perfect supercell is slightly unstable: relaxed from small random shifts, its atoms end up to 0.22 Å from their sites, and its energy falls by 1.5 meV per atom, or 0.14 eV in all. The hops are those of the distorted supercell, with one of each kind standing for the rest.", "As the potential relaxes it in this supercell, without DFT, the interstitial is at (0.25, 0.00, 0.00), with 6 O at 2.43 to 2.60 Å and 4 Sr at 2.86 Å.", "The barrier isn't corrected for the strain between the defect and its periodic copies, which is often worth 0.1 eV. The potential's correction, from a cell of 288 atoms (11.6 Å), wasn't applied, since its energies shift there against each other by up to 0.52 eV, which is more than strain would explain, so the cell's size may matter more than usual. By a sum over point charges, the charge's interaction with its copies makes the barrier too high by about 1.1 eV divided by the static permittivity, which wasn't calculated.", "For comparison, r²SCAN by the DFT code puts the limiting saddle 1.12 eV above the same form of the interstitial, in the same supercell, where HSE06 has 1.10.", "On the interstitial as r²SCAN had relaxed it, HSE06 found forces of 0.06 eV/Å (rms), and took 1 step, which moved atoms by up to 0.04 Å. On the saddle as r²SCAN had relaxed it, HSE06 found forces of 0.06 eV/Å (rms), and took 1 step, which moved atoms by up to 0.05 Å.", "Of 7 candidate hops, the potential has a finished band for 3. With no correction for the cell's size, it has the limiting hop's top at 1.11 eV. The lowest hops that this calculation left to the potential are one of 2.85 Å along b, with its top at 1.90 eV; one in which 2 atoms move, but not in step, by 2.38 and 2.38 Å, at 1.90 eV by a path that bows 2.1 Å. Those with no finished band include one of 2.82 Å along c, whose roughly relaxed middle lies at 2.20 eV.", "The potential's own barrier has no value, since the top of a hop that may decide the barrier changes from 1.11 to 0.58 eV between supercells of 96 and 288 atoms. Taken as they stand, its energies give 1.11 eV in this supercell."]}, "run_times": {"this_property": ["HSE06 single point, 5 runs: from 17 s (24 atoms, 15 k-points) to 92 s (97 atoms, 1 k-point, charged cell) on 16 vCPUs (AMD EPYC), summing to 5.7 min.", "r²SCAN single point, 5 runs: from 10 s (24 atoms, 15 k-points) to 86 s (97 atoms, 1 k-point, charged cell) on 4 vCPUs, summing to 3.5 min.", "The learned potential PET-MAD, relaxations and nudged elastic bands for an interstitial's hops, then single points of the smaller cell in PET-OMat (97 atoms, at least 3 paths, minima and saddles relaxed again with 289 atoms): 23 min on 16 vCPUs (AMD EPYC).", "The learned potential PET-MAD, finite-difference Hessian to precondition DFT's steps, 2 runs (97 atoms): 93 s to 2.7 min each on 4 vCPUs.", "Together these used 8.1 vCPU-hours."]}}